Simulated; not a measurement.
{"formula": "NaCe2Ag3S6", "space_group": "C2/m", "property": "spin–orbit splittings at the band edges", "method": {"name": "r²SCAN with spin–orbit coupling", "program": "dft", "known_error": "In our tests on 11 semiconductors with no atom heavier than tellurium, r²SCAN's split-off energies were typically 5% under the measured ones (in Carrier and Wei, arXiv:cond-mat/0403409), while its gaps are usually too narrow, and its spin splittings have had only one test against measurement (Sakano et al., arXiv:1205.3005)."}, "notes": ["The bands, and so the gap, were made self-consistent with spin–orbit coupling, with no atom moved.", "The crystal has an inversion, which with time reversal keeps every level twofold, so no band's spins are split.", "Coordinates of k are in the reciprocal axes of the conventional cell.", "The remaining notes are on the crystal's structure and ground state.", "r²SCAN leaves the 4f electron of trivalent Ce at the Fermi level, which can make an insulator a metal. A partly filled 4f shell has several states in r²SCAN, and a calculation can end in one that is up to 0.1 eV per atom above the lowest.", "r²SCAN puts Cu's and Ag's filled d levels too high, so such a compound's gap is typically 0.6 to 1.1 eV too narrow, and can close."], "caution": "The crystal's structure or ground state is in some doubt; see the notes after the results.", "structure": {"cell": {"a": 16.037, "b": 4.146, "c": 7.96, "beta": 98.66}, "sites": [["Na", "2a", 0, 0, 0], ["Ag", "2c", 0, 0, 0.5], ["Ag", "4i", 0.3375, 0, 0.147], ["Ce", "4i", 0.342, 0, 0.6745], ["S", "4i", 0.1677, 0, 0.5591], ["S", "4i", 0.176, 0, 0.1054], ["S", "4i", 0.4941, 0, 0.2542]], "relaxed_in": "r²SCAN", "starting_structure": "a calculated one from the Alexandria database"}, "values": {"r²SCAN_gap_without_the_coupling_eV": 0.71, "r²SCAN_gap_with_the_coupling_eV": 0.58, "valence_top_at": "near k = (0.51, 0.05, 0.46)", "conduction_bottom_at": "near k = (0.17, 0.5, 0)", "valence_spin_splitting_meV": 0, "valence_spin_splitting_coefficient_α_eV_Å": 0, "conduction_spin_splitting_meV": 0, "conduction_spin_splitting_coefficient_α_eV_Å": 0}, "ground_state": {"method": "r²SCAN", "program": "dft", "energy_above_hull_meV_per_atom": 48, "magnetic_order": "none"}, "notes_on_the_results": {"notes": ["Without the coupling, neither edge is a threefold level that lies clear of the other bands, so no split-off energy is given.", "The remaining notes are on the crystal's structure and ground state.", "Its Ce comes out tetravalent, with no moment, which is doubtful in a compound without N, O, F or Cl: in our tests Ce was trivalent in all 30 such compounds that had a gap and a measured structure, though most of their formulas ask for that. So the real crystal, if it exists, may have moments on Ce, and then a narrower gap or none, whatever the method's usual error."]}, "run_times": {"this_property": ["r²SCAN+SOC single point with band energies (12 atoms, 60 k-points, with a search for the band edges over many further k-points): 12 s on 16 vCPUs (AMD EPYC)."]}}